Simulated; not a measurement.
{"property": "adsorption energy", "adsorbate": "RuCpEt(CO)2", "adsorbate_name": "dicarbonyl(cyclopentadienyl)(ethyl)ruthenium", "adsorbate_formula": "C9H10O2Ru", "surface": "W(110), with half a layer of O in threefold hollows (2×1)", "series": ["Adsorption of compounds of Ru on W(110), with half a layer of O in threefold hollows (2×1), changing the ligands", "Adsorption of RuCpEt(CO)2 on metals with adsorbed O, changing the metal, with its usual cover of O"], "definition": "The energy of the slab with one adsorbate, less those of the relaxed clean slab and the free adsorbate, so that a negative one means binding. It has no zero-point, thermal or spin–orbit term.", "method": "Plane-wave PAW DFT, with a dipole correction and Gaussian smearing of 0.2 eV, extrapolated to none. r²SCAN+rVV10 relaxed the slabs at a cutoff of 570 eV with a Γ-centred 3×3 mesh. rev-vdW-DF2 and vdW-DF2 each relaxed the lowest structure and its references again, with no search of its own (so a looser form may be lower in it) and with the slab scaled to its own lattice, at 510 eV (570 for vdW-DF2). The free adsorbate is in a box, at Γ with 0.01 eV of smearing, relaxed from a conformer that the learned potential OrbMol chose. The DFT code's cutoffs are the middle of a smooth edge, and its single points have its search for lower electronic states. The slab's runs have no spin, and that with the adsorbate was tested for a magnetic state.", "slab": "The slab was cut from the bulk crystal, with 4 atomic layers. The lowest 2 are held at the bulk's places. Its cell has 64 W and 8 O, and one adsorbate on one side, which is 0.88 per nm².", "search": "The learned potential PET-MAD with D3 and another learned potential proposed poses from 240 starts and 48 further moves. DFT took a few steps in 14 trials, and went on to relax 4. The search was for the whole molecule, and didn't look for its reactions, whose products may lie much lower. A further search with PET-MAD, from 80 more starts, let the molecule's ligands slip on its metal, and DFT's trials include its best whole poses. Starts were put in contact, so a barrier may lie between the gas and a structure here.", "known_errors": "This sort of face wasn't checked against measurements. On others r²SCAN+rVV10 mostly bound small adsorbates too strongly, with mean errors of 23% for atoms, radicals and CO on bare metals, 31% for other molecules there and 41% on bare conducting compounds. Against the RPA on its own structures, on Cu, Ru, Mo and TiN, r²SCAN+rVV10 bound molecules more strongly by 0.42 eV on average (44%, in 38 cases), and atoms and radicals by 0.45 eV (12%, in 17). rev-vdW-DF2 did so by 21% and 13%. In 70 random cases, two searches that were at least as thorough as this one differed by over 0.05 eV in five (by up to 1.2 eV, or about 50%), and in a sixth only one of them found a minimum with the molecule whole. So a lower structure is missed in a few per cent or more. In 25 cases, 1.3 to 2 times the area moved the energy by 0.02 eV on average (1%), and 0.19 at most. On ten metallic faces two more held layers moved CO's and O's energies by 0.06 eV on average (2%), and by 0.13 at most.", "adsorption_energy_eV": {"r²SCAN+rVV10": -1.55, "rev-vdW-DF2": -1.19, "vdW-DF2": -0.01}, "agreement": "The 3 functionals agree on the sign. They span 1.54 eV, or 99% of r²SCAN+rVV10's value.", "in_r²SCAN+rVV10": {"geometry": {"about": "A bond here is a distance within 0.4 Å of the sum of two covalent radii, or 0.3 Å with H.", "binding": "1 of its C is bonded to 2 W of the surface; 1 of its O is bonded to 2 W of the surface; 1 of its C is bonded to 3 W of the surface; 1 of its O is bonded to 1 W of the surface.", "bonds_to_the_surface": {"adsorbate C (which had bonds to 1 O and 1 Ru) to surface W (which had 1 O among its neighbours)": {"ang": [2.26, 2.28, 2.32, 2.39], "bond_index_ICOBI": [0.47, 0.46, 0.28, 0.23]}, "adsorbate O (which had bonds to 1 C) to surface W (which had 1 O among its neighbours)": {"ang": [2.17, 2.19], "bond_index_ICOBI": [0.31, 0.32]}, "adsorbate O (which had bonds to 1 C) to surface W (which had 2 O among its neighbours)": {"ang": [2.33], "bond_index_ICOBI": [0.23]}, "adsorbate C (which had bonds to 1 O and 1 Ru) to surface W (which had 2 O among its neighbours)": {"ang": [2.52], "bond_index_ICOBI": [0.21]}}, "height_of_its_lowest_C_over_the_outermost_O_ang": 0.55, "its_most_changed_bonds_free_and_adsorbed_ang": {"C–O": [[1.152, 1.311], [1.152, 1.244]], "Ru–C": [[1.847, 1.91], [2.288, 2.341], [1.847, 1.895], [2.291, 2.317]], "C–C": [[1.434, 1.415], [1.413, 1.429], [1.433, 1.418], [1.416, 1.426]]}, "largest_move_in_the_slab_but_for_H_ang": {"W": 0.29}, "shortest_distance_to_its_periodic_images_ang": 4.77}, "parts_of_the_energy_eV": {"straining_the_slab": 0.93, "straining_the_adsorbate": 3.01, "between_its_periodic_images_without_the_slab": 0.01, "joining_the_two_in_those_shapes": -5.5}, "rVV10's_term_within_the_whole_eV": -1.07, "bader_charges_e": {"net_on_the_adsorbate's_atoms": -1.23, "at_its_closest_bonds_before_and_after": {"surface W (which had 1 O among its neighbours)": [0.38, 0.86], "adsorbate O (which had bonds to 1 C)": [-1.2, -1.17], "adsorbate C (which had bonds to 1 O and 1 Ru)": [0.98, 0.37], "surface W (which had 2 O among its neighbours)": [0.64, 0.8]}}, "dipole_of_the_free_adsorbate_debye": 3.34, "work_function_clean_and_covered_eV": [5.13, 4.11], "d_band_centre_of_the_clean_site_from_the_fermi_level_eV": {"W": -0.18}, "other_relaxed_structures": [{"binding": "1 of its C is bonded to 3 W of the surface; 1 of its O is bonded to 2 W of the surface; 1 of its O is bonded to 1 W of the surface; 1 of its C is bonded to 2 W of the surface.", "closest_bonds": ["adsorbate C (which had bonds to 1 O and 1 Ru) to surface W (which had 1 O among its neighbours), 2.23 Å", "adsorbate O (which had bonds to 1 C) to surface W (which had 1 O among its neighbours), 2.14 Å"], "energy_from_the_same_zero_eV": -1.49}, {"binding": "Its H is near enough to the surface's W for a long or partial bond.", "closest_bonds": ["adsorbate H (which had bonds to 1 C) to surface W (which had 1 O among its neighbours), 2.62 Å"], "energy_from_the_same_zero_eV": -0.96}], "structure": {"about": "In Å, from the slab's nearest atom, with z along the outward normal.", "cell_ang": [[10.951, 0.0, 0.0], [-3.65, 10.325, 0.0], [0.0, 0.0, 29.0]], "adsorbate": ["Ru -2.69 -1.14 1.77", "C -2.91 -2.62 3.57", "C -3.98 -2.83 2.66", "C -4.77 -1.64 2.62", "C -4.18 -0.69 3.48", "C -3.03 -1.30 4.06", "H -2.13 -3.32 3.80", "H -4.15 -3.73 2.09", "H -5.64 -1.48 2.00", "H -4.52 0.32 3.66", "H -2.35 -0.83 4.76", "C 0.09 -0.71 3.08", "C -1.10 0.09 2.60", "H 0.85 -0.04 3.50", "H 0.55 -1.26 2.26", "H -0.17 -1.43 3.86", "H -0.81 0.78 1.81", "H -1.57 0.68 3.39", "C -1.61 -2.38 0.79", "O -1.21 -3.54 1.02", "C -2.97 0.25 0.52", "O -3.61 1.39 0.61"], "nearest_atoms_of_the_slab": ["O 0.00 0.00 0.00", "W -2.50 1.70 -1.23", "W -0.72 -3.50 -1.11", "W -1.70 -0.93 -0.95", "W -5.13 1.58 -1.14", "O -5.74 -0.13 -0.04", "O -4.82 -2.76 -0.06", "W -4.30 -1.06 -1.16", "O 0.91 -2.59 -0.02", "O -1.01 2.54 -0.02", "O -3.82 -5.27 -0.04", "W -3.39 -3.63 -1.22", "O -6.57 2.50 -0.01", "W 0.33 1.58 -1.20", "W -3.42 4.28 -1.24", "O 1.64 -5.25 -0.04", "W 1.23 -0.99 -1.22", "W -7.11 -0.90 -1.28", "W -2.40 -6.20 -1.18"]}}, "as_the_other_functionals_relaxed_it": {"rev-vdW-DF2": {"lattice_longer_by_percent": 0.3, "binding": "1 of its C is bonded to 3 W of the surface; 1 of its C is bonded to 2 W of the surface; 1 of its O is bonded to 2 W of the surface; 1 of its O is bonded to 1 W of the surface.", "bond_from_its_C_to_W_ang": 2.27}, "vdW-DF2": {"lattice_longer_by_percent": 2.7, "binding": "2 of its O are each bonded to 1 W of the surface; 2 of its C are each bonded to 2 W of the surface.", "bond_from_its_O_to_W_ang": 2.25}}, "orbital_levels_from_the_vacuum_eV": {"about": "An empty level within 1.2 eV of the vacuum is left out.", "r²SCAN+rVV10": {"free_adsorbate": {"highest_filled": -5.7, "lowest_empty": -1.58}}}, "runs_below": "They are those on the slab with its adsorbate, and any that ran out of memory. The references' had like inputs, and are left out with their warnings. The first steps were stopped after six on purpose, which the DFT code can call a failure.", "run_times": ["relaxations with a learned potential, and not DFT (94 atoms): 42 s on one shared H100.", "search for poses with the learned potential PET-MAD-S 1.6.0 and D3, 2 runs (94 atoms): 1,182 to 1,212 s each on 16 vCPUs (AMD EPYC).", "r²SCAN+rVV10 first steps from several poses in the DFT code, 4 runs (94 atoms): 1,838 to 3,532 s each on 8 vCPUs (AMD EPYC, Intel Xeon).", "r²SCAN+rVV10 relaxation, 5 runs (94 atoms): 1,209 to 2,459 s each on 8 vCPUs (AMD EPYC, Intel Xeon).", "r²SCAN+rVV10 single point, 3 runs (94 atoms): 267 to 1,887 s each on 16 vCPUs (AMD EPYC, Intel Xeon).", "run in the DFT code that needed more memory, 2 runs: 118 to 581 s each on 8 vCPUs (AMD EPYC, Intel Xeon).", "rev-vdW-DF2 relaxation (94 atoms): 912 s on 8 vCPUs (AMD EPYC).", "rev-vdW-DF2 single point (94 atoms): 185 s on 16 vCPUs (Intel Xeon).", "vdW-DF2 relaxation (94 atoms): 818 s on 16 vCPUs (AMD EPYC).", "vdW-DF2 single point (94 atoms): 109 s on 16 vCPUs (AMD EPYC)."]}